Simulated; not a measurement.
{"material": "amorphous Ge₂₄Sb₈S₅₀Te₁₈", "nominal_atomic_percent": {"Ge": 24.0, "S": 50.0, "Sb": 8.0, "Te": 18.0}, "how_its_cells_were_made": "A learned potential (a NEP) cooled 6 melts of about 100 atoms (starting temperature 1200 K) at 0.7 K/ps, under 0.3 GPa, and another, PET-MAD, annealed them. VASP, in r²SCAN+rVV10 without spin, then relaxed each glass's atoms and volume at 0 K. The melts were cooled under a load, which was chosen to bring six trial glasses near their measured densities. So fast a quench leaves more disorder than a real glass has, and the composition may really crystallise or unmix.", "cell": "Number 3 of 6. One cell's values scatter about the glass's.", "atoms_in_the_cell": {"Ge": 24, "S": 50, "Sb": 8, "Te": 18}, "structure": {"method": "A learned potential's quench, last relaxed in r²SCAN+rVV10 by our DFT code.", "cubic_cell_side_angstrom": 14.184, "positions_angstrom": {"Ge": [[2.79, 14.04, 11.9], [7.2, 0.8, 4.4], [4.35, 6.54, 13.09], [8.87, 1.69, 1.06], [2.77, 12.69, 1.46], [1.92, 3.01, 13.56], [9.83, 3.18, 3.94], [0.5, 4.51, 7.19], [3.4, 5.15, 1.8], [9.53, 5.92, 9.37], [7.31, 11.3, 11.7], [5.58, 1.52, 10.15], [6.15, 8.66, 12.06], [13.58, 1.12, 12.06], [4.79, 1.1, 6.84], [12.21, 3.62, 9.61], [5.87, 12.18, 7.74], [7.99, 14.09, 12.29], [11.67, 6.0, 3.12], [3.6, 3.82, 8.46], [3.29, 5.31, 5.39], [10.1, 11.11, 7.52], [9.43, 8.38, 1.73], [8.88, 5.09, 1.36]], "S": [[6.57, 1.39, 8.16], [11.52, 4.39, 4.73], [5.85, 6.58, 11.39], [7.23, 1.87, 11.61], [8.99, 1.77, 5.47], [2.92, 1.85, 7.73], [8.73, 10.47, 1.94], [13.71, 6.73, 3.09], [10.68, 1.92, 2.3], [13.51, 2.78, 7.95], [8.27, 3.53, 14.1], [4.83, 8.6, 13.86], [10.24, 3.96, 8.59], [5.36, 1.96, 4.85], [11.1, 5.24, 1.11], [5.59, 10.35, 10.69], [2.63, 7.41, 5.2], [9.72, 0.34, 13.66], [1.56, 3.88, 5.32], [1.7, 3.75, 1.61], [4.95, 12.22, 1.97], [4.85, 4.9, 6.99], [7.6, 6.39, 8.43], [6.18, 7.79, 5.78], [10.21, 7.64, 3.69], [8.26, 9.39, 12.38], [4.62, 4.97, 3.63], [7.87, 7.0, 0.88], [11.09, 8.69, 0.27], [7.14, 0.75, 2.14], [9.61, 5.98, 11.6], [1.86, 5.13, 8.86], [4.07, 13.23, 6.62], [0.15, 8.92, 14.09], [11.01, 7.52, 8.88], [11.78, 1.87, 10.9], [13.23, 5.24, 10.75], [4.57, 3.49, 10.45], [10.54, 10.62, 5.38], [4.98, 4.85, 0.25], [1.27, 1.12, 10.78], [8.19, 10.05, 8.08], [8.14, 4.48, 3.38], [8.66, 12.73, 10.64], [2.52, 7.16, 1.6], [4.45, 13.8, 10.37], [13.51, 6.32, 6.82], [9.8, 13.31, 7.3], [6.65, 12.67, 13.34], [13.91, 2.2, 13.93]], "Sb": [[4.72, 11.23, 4.23], [13.3, 9.49, 2.08], [8.45, 7.98, 6.73], [1.21, 7.93, 7.15], [11.73, 7.15, 11.21], [10.3, 11.1, 0.09], [10.51, 13.06, 4.92], [0.45, 6.48, 0.44]], "Te": [[2.63, 11.59, 12.8], [13.01, 14.12, 5.83], [3.66, 0.82, 14.11], [12.5, 12.29, 1.4], [1.87, 10.25, 2.76], [7.2, 12.42, 5.14], [0.96, 11.7, 4.97], [12.94, 12.79, 12.2], [2.17, 11.37, 8.57], [11.89, 10.52, 9.32], [13.25, 12.9, 9.36], [4.32, 9.91, 7.46], [1.62, 9.89, 10.79], [13.89, 1.13, 3.48], [2.03, 6.11, 12.13], [2.23, 0.2, 3.55], [6.21, 8.85, 3.62], [13.56, 9.57, 5.77]]}}, "density": {"method": "The volume that VASP's r²SCAN+rVV10 gave after the learned potential's quench.", "known_error": "It was about 4% under the measured density in 32 chalcogenide glasses and films.", "g_per_cm3": 3.85}, "thermal_conductivity": {"method": "Calculated by the harmonic theory of Allen and Feldman, in r²SCAN+rVV10 without spin, by our plane-wave PAW DFT code. That relaxed the cell's atoms again at its volume, to 0.003 eV/Å, and found its force constants by perturbation theory, at 300 eV and Γ. They were interpolated to 4×4×4 wavevectors. The long-ranged forces of the Born charges are left out in this cell, where the filled and empty levels at that k-point, which may be a defect's, lie within 0.5 eV, and the levels there are smeared by 0.05 eV. A mode's diffusivity sums its couplings to the others by the heat flux, and we gave that sum's delta function a Gaussian's standard deviation of 0.49 meV, which is four spacings of the lower half of the modes. The modes have Bose–Einstein statistics, and the structure is frozen at every temperature. Anharmonicity, the long free paths of sound waves, any electrons' heat and a film's interfaces are left out.", "known_error": "It usually reads low, and it failed its check on changes. For about 35 chalcogenide glasses and films at room temperature, it gave a median of about 0.75 of the measured value, and 0.6 to 1.15 for eight in ten. Most bulk selenides read about 0.7, as did Ge₂Sb₂Te₅, the best-measured film, while one laboratory's films and two Te-rich glasses mostly read high. It followed the changes among bulk Ge–Ga–Se glasses, but among like tellurides it did worse than assuming none. Other temperatures are unchecked, and many such glasses soften or crystallise below 600 K.", "at_300_k_w_per_m_k": 0.166, "along_x_y_and_z_at_300_k_w_per_m_k": [0.15, 0.185, 0.162], "by_temperature_w_per_m_k": {"100 K": 0.14, "150 K": 0.153, "200 K": 0.16, "250 K": 0.164, "300 K": 0.166, "400 K": 0.168, "500 K": 0.17, "600 K": 0.17}}, "run_times": ["r²SCAN+rVV10 relaxation, perturbation theory and Allen–Feldman sums in our DFT code (100 atoms): 625 s on 16 vCPUs (AMD EPYC)."]}